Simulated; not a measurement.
{"formula": "Ba2Au2BiSb", "space_group": "P-6m2", "property": "orbital make-up of the electronic states", "method": {"name": "r²SCAN+rVV10, with Löwdin's projections of the states", "program": "our DFT code", "known_error": "In our tests on 61 crystals, our DFT code and VASP agreed within 0.05 eV on a centre and 1 point on a share nine times in ten, but another choice of orbitals often changes a share by 10 to 60% of itself, and typically moves a centre by 0.1 eV, or by 0.3 for an early metal's d and 0.7 for a metal's p."}, "notes": ["Our DFT code projects the states on free atoms' orbitals, made orthogonal by Löwdin's method, and our own script averages over energy, so counts and shares are approximate.", "A shell's centre is the mean energy of the middle 80% of its filled states, over all its element's atoms, and its marks are the means around their 10% and 90% points. Its count includes its share of the bonds, so a formally empty shell has one too.", "Energies are from the Fermi level, and states are counted down to −12 eV, or −17 for Ba 5p, Bi 6s, Bi 6p, Sb 5s and Sb 5p. A shell may have gaps between its marks, so its centre is a mean and needn't be a level. Weight in a distant band can pull a mark far out, and the centre too.", "Densities of states are of both spins, and are converged to about 5%, except beside narrow peaks and in dips. Those at the Fermi level are averaged over about 0.1 eV, so beside a steep edge they take in its tail.", "The rest of the states lies in shells that aren't named, such as most elements' outer s, or in no orbital, as between the atoms. Most metals' empty p shells aren't projected on, so their neighbours' counts and shares take in part of that weight.", "The empty d shell of Ba is projected on for the shares, and not for the counts.", "The d shell of Ba is wide enough to take in part of the neighbours' states, so its weight at the Fermi level can be too high.", "These states are calculated without spin–orbit coupling, which would split Au 5d, Ba 5p, Bi 6p and Sb 5p."], "caution": "The crystal's structure or ground state is in some doubt; see the notes after the results.", "structure": {"cell": {"a": 4.844, "c": 9.289}, "sites": [["Ba", "2g", 0, 0, 0.2462], ["Au", "1c", "1/3", "2/3", 0], ["Au", "1f", "2/3", "1/3", 0.5], ["Bi", "1d", "1/3", "2/3", 0.5], ["Sb", "1e", "2/3", "1/3", 0]], "relaxed_in": "r²SCAN+rVV10", "starting_structure": "a calculated one from the Open Quantum Materials Database"}, "values": {"filled_shells": {"Ba 5p": {"electrons_per_atom": 6.0, "centre_eV": -14.19, "lower_mark_eV": -14.4, "upper_mark_eV": -13.8}, "Au 5d": {"electrons_per_atom": 9.8, "centre_eV": -4.91, "lower_mark_eV": -5.7, "upper_mark_eV": -4.0}, "Bi 6s": {"electrons_per_atom": 1.8, "centre_eV": -11.32, "lower_mark_eV": -12.1, "upper_mark_eV": -7.3}, "Bi 6p": {"electrons_per_atom": 4.4, "centre_eV": -2.65, "lower_mark_eV": -5.7, "upper_mark_eV": -1.2}, "Sb 5s": {"electrons_per_atom": 1.8, "centre_eV": -9.7, "lower_mark_eV": -10.4, "upper_mark_eV": -5.4}, "Sb 5p": {"electrons_per_atom": 4.4, "centre_eV": -2.78, "lower_mark_eV": -5.8, "upper_mark_eV": -1.3}}, "states_at_the_fermi_level_per_eV_per_atom": 0.037, "mean_states_per_eV_per_atom_in_ranges_from_the_fermi_level": {"−1.5 to 0 eV": 0.37, "−0.3 to 0 eV": 0.038, "0 to 0.3 eV": 0.054, "0 to 1.5 eV": 0.49}, "shares_at_the_fermi_level_percent": {"Bi 6p": 30, "Ba 5d": 17, "Sb 5p": 15, "Au 5d": 11, "Sb 5s": 4, "Bi 6s": 1, "the rest": 21}, "states_at_the_fermi_level_per_eV_per_atom_of_its_element": {"Ba 5d": 0.019, "Au 5d": 0.013, "Bi 6s": 0.003, "Bi 6p": 0.067, "Sb 5s": 0.009, "Sb 5p": 0.034}}, "ground_state": {"method": "r²SCAN+rVV10", "program": "our DFT code", "energy_above_hull_meV_per_atom": 5, "magnetic_order": "none"}, "notes_on_the_results": {"notes": ["Within 1.5 eV of the Fermi level the density of states, per eV and atom and averaged over about 0.1 eV, is highest (1.54) at −1.40 eV. It stays above half of that from −1.68 to −1.23 eV, which reaches beyond those 1.5 eV. Within 1.5 eV of the Fermi level it is lowest (0.025) at −0.05 eV.", "The remaining notes are on the crystal's structure and ground state.", "The ground state's bands, in r²SCAN+rVV10, touch or overlap only slightly, and that functional can close a real gap."]}, "run_times": {"this_property": ["Our DFT code, r²SCAN+rVV10 single point with density of states, 2 runs (6 atoms, 196 k-points, 1,792-point k-mesh for the density of states): 56 to 57 s each on 4 vCPUs (AMD EPYC).", "Of these, the runs added for the analysis of the shells (methods run: r²SCAN+rVV10) used 3.8 vCPU-minutes.", "Of these, the runs added for the analysis of the Fermi level (methods run: r²SCAN+rVV10) used 3.7 vCPU-minutes.", "A calculation may also rest on runs that weren't added for it."]}}